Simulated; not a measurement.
{"formula": "Ba2ZrTiO6", "space_group": "Fm-3m", "property": "point defect", "of": {"defect": "Ti on Zr's site"}, "method": {"name": "DD-RSH-CAM supercell at one k-point, with the atoms held where r²SCAN left them after a search in PBEsol, and corrected for its size", "program": "Our DFT code for the hybrid's energies, with VASP 6.6.1 for the search and the defect's orbitals, our DFT code for the band gap and the permittivities, and pydefect 0.10.1 for the correction", "known_error": "This sort of defect wasn't checked systematically, but donors' levels deeper than 0.1 eV were 0.4 eV from measured ones on average, and anion vacancies' 0.2 eV. Those checks against measurement, and any on this hybrid's levels in the notes, took its energies from VASP, and weren't repeated with our DFT code's, which are used here."}, "notes": ["Where Ti has a partly filled d or f shell, its levels are less sure, since its structures and spins are r²SCAN's, and a hybrid too can misplace such a shell.", "The remaining notes are on the crystal's structure and ground state.", "The gap in r²SCAN is typically 20 to 30% too narrow, by our tests."], "caution": "Some of these results are doubtful; see the notes after them.", "structure": {"cell": {"a": 8.191}, "sites": [["Ba", "8c", 0.25, 0.25, 0.25], ["Zr", "4a", 0, 0, 0], ["Ti", "4b", 0.5, 0.5, 0.5], ["O", "24e", 0.2573, 0, 0]], "relaxed_in": "r²SCAN", "starting_structure": "a calculated one from the Open Quantum Materials Database"}, "values": {"host_band_gap_eV": 4.88, "stable_charges": [2, 0, -1, -2], "transition_levels": [{"charges": "+2/0", "above_valence_band_eV": 1.75, "below_conduction_band_eV": 3.14}, {"charges": "0/-1", "above_valence_band_eV": 4.29, "below_conduction_band_eV": 0.59}, {"charges": "-1/-2", "above_valence_band_eV": 4.47, "below_conduction_band_eV": 0.41}]}, "ground_state": {"method": "r²SCAN", "program": "our DFT code", "energy_above_hull_meV_per_atom": 1, "magnetic_order": "none"}, "notes_on_the_results": {"notes": ["Charges from +2 to −2 were calculated, in a supercell of 60 atoms whose images lie 10.0 Å apart. There, at one mean-value k-point, away from Γ, VASP relaxed 14 defect structures with PBEsol, and then, with r²SCAN, the best at each charge that the defect held. A relaxation stops, often at its first step in the second functional, once it is predicted to gain under 4 meV more in the first or 8 meV in the second, and that gain is counted. One that runs out of steps may have up to 50 meV left. The size correction (after Kumagai and Oba) uses a static permittivity of 130.", "VASP then ran DD-RSH-CAM on six of the defect's structures and on the perfect cell, with the atoms held. Those are the states that were stable in r²SCAN or might become so, and the hybrid hasn't tested any other charge. The valence-band top is the perfect cell's highest level, moved by r²SCAN's step from its k-point to the true top, and the gap of 4.9 eV is DD-RSH-CAM's by our DFT code. DD-RSH-CAM's share of exact exchange falls from 100% at short range to 20% at long range, which is the inverse of the crystal's electronic permittivity, and is half way between at 0.3 Å. Where a band edge is made of d levels whose shell isn't full, DD-RSH-CAM's gap can be far too wide: by 1 to 3 eV in the monoxides from MnO to NiO (Liu et al., 2020, J. Phys.: Condens. Matter 32, 015502). In our tests it is 0.7 eV too wide in TiO₂, whose shell is empty, and in LiCoO₂, whose cobalt has no moment, it is 6.5 eV where HSE06 gives 4.2. Our DFT code then ran each of VASP's DD-RSH-CAM supercells again, with its own PAW files, starting from VASP's spins, and sought no other spin. The hybrid's energies and forces, the potentials for its size corrections and the perfect cell's levels are all our DFT code's. VASP's runs give only the shapes and heights of the defect's orbitals, which decide whether a state counts, and the atoms' shares of the spin.", "As the Fermi level rises through the gap, the defect's charge goes from +2 to 0, then −1, then −2. (+2/0) lies 1.75 eV above the valence-band top and 3.14 eV below the conduction-band bottom. It takes more than one electron at once (negative U), and there the charge +1 lies 0.29 eV higher. (0/−1) lies 4.29 eV above the valence-band top and 0.59 eV below the conduction-band bottom. (−1/−2) lies 4.47 eV above the valence-band top and 0.41 eV below the conduction-band bottom.", "Counting from the valence-band top, the study from r²SCAN's energies, in HSE06's gap of 3.9 eV, has (+2/0) at 0.79 eV; (0/−1) at 3.58 eV; (−1/−2) at 3.63 eV. That puts (+2/0) 3.08 eV, (0/−1) 0.29 eV and (−1/−2) 0.23 eV below HSE06's conduction-band bottom. Not all of that study's levels are settled. That study's figures are by VASP.", "At a charge of 0, it has 6 O at 2.00 to 2.06 Å, where Zr had 6 O at 2.11 Å. At a charge of −1, with one unpaired electron and 90% of the atoms' spin on one Ti, it has 6 O at 1.99 to 2.12 Å, where Zr had 6 O at 2.11 Å. At a charge of −2, with two unpaired electrons and 91% of the atoms' spin on two Ti, it has 6 O at 2.05 Å, where Zr had 6 O at 2.11 Å. At a charge of +2, it has 5 O at 1.84 to 2.00 Å, where Zr had 6 O at 2.11 Å (of which 1 O is now 2.35 Å away), and lies 0.4 Å off the site, and 2 O atoms have moved 0.7 to 0.8 Å towards the defect's site.", "At a charge of −2, DD-RSH-CAM leaves a force of 2.2 eV/Å, net of any in the perfect cell, on an atom, so that state might gain up to some tenths of an eV by relaxing.", "Each charge's spin was chosen in PBEsol, at a k-point that splits degenerate levels, so a higher one may be the true one. An electron that might trap itself beside it wasn't sought. This Ti has no valence electron left to give once the defect's charge is 0, so at +2 the further holes are on the host's atoms, some of which may have formed a new bond. Only the nearest neighbours are listed, so longer bonds may be left out.", "The charge −1 is stable by only 0.09 eV, which is within this method's error, so it may not be stable at all. In the study in r²SCAN, but for the move of the valence-band top to HSE06's, the last hole at a charge of +2 is bound hardly more deeply, if at all, than one that traps itself in the perfect crystal, which gains 0.27 eV with its self-interaction avoided. So it may belong or pass to the host, and that charge may not be stable."]}, "run_times": {"this_property": ["Our DFT code, r²SCAN DFPT permittivity and Born charges with their ground state (10 atoms, 5×5×5 k-mesh, further k-points of its own for the field's response): 17 s on 4 vCPUs (AMD EPYC).", "Our DFT code, RPA@r²SCAN dielectric matrix at one q-point with its ground state (10 atoms, 4 k-points, 1,233 empty bands, 150 eV screening cutoff): 8 s on 16 vCPUs (AMD EPYC).", "Our DFT code, DD-RSH-CAM single point (10 atoms, 4×4×4 k-mesh): 14 s on 16 vCPUs (AMD EPYC).", "Our DFT code, r²SCAN single point (10 atoms, 4×4×4 k-mesh): 6 s on 4 vCPUs (AMD EPYC).", "Our DFT code, HSE06 single point (10 atoms, 4×4×4 k-mesh): 10 s on 16 vCPUs (AMD EPYC).", "Our DFT code, r²SCAN single point with band energies (10 atoms, 5×5×5 k-mesh, bands at 4 k-points): 5 s on 4 vCPUs (AMD EPYC).", "Our DFT code, r²SCAN DFPT Γ-point phonons, permittivity and Born charges with their ground state (10 atoms, 5×5×5 k-mesh, further k-points of its own for the field's response): 14 s on 16 vCPUs (AMD EPYC).", "pydefect, finite-size charge corrections, 32 runs: 2 to 5 s each on 4 vCPUs, summing to 91 s.", "Our DFT code, DD-RSH-CAM single point of a supercell, 7 runs (60 atoms, 1 k-point): from 2.9 min to 33 min (spin-polarised) on 4 vCPUs (Intel Xeon), summing to 2.2 h.", "Its runs, timed or not, include those on the perfect crystal, and the semilocal search for the defect's structures."]}}